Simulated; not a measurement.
{"formula": "C12H8Br2CoN4", "space_group": "Pnnm", "property": "electric field gradients and quadrupole couplings", "method": {"name": "r²SCAN+rVV10", "program": "dft", "known_error": "In our tests on 74 crystals, none a known magnet or with a U, 83 quadrupole couplings lay typically 10% from the measured ones, but small ones can be far off, and in four salts with nearly degenerate d orbitals Fe's Mössbauer splittings were mostly 1.6 to 3 times too large."}, "notes": ["The gradients are for atoms at rest. Vzz is the tensor's principal value of largest size. A coupling is the size of eQVzz/h, for the isotope's tabulated quadrupole moment Q (Stone, IAEA, INDC(NDS)-0833, 2021). A site's number counts its element's sites in the structure's order.", "The gradients are those of the magnetic state, whose order, uneven filling of the orbitals or slight distortion can give a site a gradient or an asymmetry that the structure's symmetry forbids. Where it makes a site's atoms differ, the largest is given. An NQR line leaves out the hyperfine field of that order, which would split it.", "Our tests had no ²H, and no ¹⁴N in a molecule. Where water or a CH₃, NH₃ or NH₄ group turns, a measured coupling is an average, and can be far smaller.", "The remaining notes are on the crystal's structure and ground state.", "Without a U, the gap in r²SCAN+rVV10 of a compound with moments on an open d shell can be several times too narrow.", "r²SCAN+rVV10 can choose the wrong magnetic order, or give one to a crystal that really has none."], "caution": "Some of these results are doubtful; see the notes after them.", "values": {"sites": {"Co": {"Vzz_1e21_V_per_m2": 10.9, "asymmetry": 0.93, "isotope": "59Co", "quadrupole_coupling_size_MHz": 110, "highest_NQR_line_MHz": 21.5}, "C1": {"Vzz_1e21_V_per_m2": -3.49, "asymmetry": 0.04}, "C2": {"Vzz_1e21_V_per_m2": 3.17, "asymmetry": 0.71}, "C3": {"Vzz_1e21_V_per_m2": -1.97, "asymmetry": 0.16}, "C4": {"Vzz_1e21_V_per_m2": 4.2, "asymmetry": 0.29}, "C5": {"Vzz_1e21_V_per_m2": 3.62, "asymmetry": 0.81}, "C6": {"Vzz_1e21_V_per_m2": 2.89, "asymmetry": 0.05}, "N1": {"Vzz_1e21_V_per_m2": -8.25, "asymmetry": 0.12, "isotope": "14N", "quadrupole_coupling_size_MHz": 4.08, "highest_NQR_line_MHz": 3.18}, "N2": {"Vzz_1e21_V_per_m2": -6.69, "asymmetry": 0.19, "isotope": "14N", "quadrupole_coupling_size_MHz": 3.31, "highest_NQR_line_MHz": 2.64}, "H1": {"Vzz_1e21_V_per_m2": 2.83, "asymmetry": 0.09, "isotope": "2H", "quadrupole_coupling_size_MHz": 0.196, "highest_NQR_line_MHz": 0.152}, "H2": {"Vzz_1e21_V_per_m2": 2.8, "asymmetry": 0.05, "isotope": "2H", "quadrupole_coupling_size_MHz": 0.193, "highest_NQR_line_MHz": 0.147}, "H3": {"Vzz_1e21_V_per_m2": 2.77, "asymmetry": 0.08, "isotope": "2H", "quadrupole_coupling_size_MHz": 0.191, "highest_NQR_line_MHz": 0.147}, "H4": {"Vzz_1e21_V_per_m2": 2.95, "asymmetry": 0.06, "isotope": "2H", "quadrupole_coupling_size_MHz": 0.204, "highest_NQR_line_MHz": 0.156}, "Br": {"Vzz_1e21_V_per_m2": -15.8, "asymmetry": 0.15, "Vzz_axis": "at 90° to its shortest bond (to Co)", "isotope": "79Br", "quadrupole_coupling_size_MHz": 118, "highest_NQR_line_MHz": 59.3}}}, "structure": {"cell": {"a": 6.844, "b": 26.759, "c": 3.696}, "sites": [["Co", "2a", 0, 0, 0], ["C", "4g", 0.0601, 0.2003, 0], ["C", "4g", 0.009, 0.8878, 0], ["C", "4g", 0.0801, 0.839, 0], ["C", "4g", 0.282, 0.831, 0], ["C", "4g", 0.3195, 0.9201, 0], ["C", "4g", 0.4013, 0.8727, 0], ["N", "4g", 0.1843, 0.2296, 0], ["N", "4g", 0.1257, 0.9276, 0], ["H", "4g", 0.1461, 0.1048, 0], ["H", "4g", 0.3406, 0.7935, 0], ["H", "4g", 0.4104, 0.9532, 0], ["H", "4g", 0.4415, 0.1314, 0], ["Br", "4g", 0.2597, 0.529, 0]], "relaxed_in": "r²SCAN+rVV10", "starting_structure": "a measured one from the Crystallography Open Database"}, "ground_state": {"method": "r²SCAN+rVV10", "program": "dft", "energy_above_hull_meV_per_atom": 286, "magnetic_order": "ferromagnetic", "kind_of_order_is_decided_in_this_method": false}, "notes_on_the_results": {"notes": ["By Löwdin's projections, Br's p orbital along the axis of Vzz holds 1.94 electrons, and the two across it 1.83 each on average. These counts move charge from anions to cations, so they compare only between sites with like neighbours, and to about 0.03 electron. In our tests an imbalance of under 0.2 electron followed the gradient poorly.", "Where the asymmetry is near 1, Vzz's sign and axis say little.", "The remaining notes are on the crystal's structure and ground state.", "The crystal's relaxation moved far from the starting structure.", "Its volume ends 6% smaller than in the measured structure from which it began. The calculation leaves out thermal and zero-point expansion.", "An atom of Co has a shortest bond of 2.12 Å, against 2.33 in the starting structure.", "The magnetic order is undecided, since the lowest states are too close to rank with confidence."]}, "run_times": {"this_property": ["r²SCAN+rVV10 single point with electric field gradients (54 atoms, 56 k-points, spin-polarised): 67 s on 16 vCPUs (AMD EPYC).", "r²SCAN+rVV10 single point (54 atoms, 56 k-points, spin-polarised): 83 s on 16 vCPUs (AMD EPYC).", "Together these used 40 vCPU-minutes."]}}